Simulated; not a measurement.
{"formula": "ScVO4", "space_group": "I4_1/amd", "property": "Raman spectrum", "method": {"name": "harmonic modes at Γ, from force constants, Born charges and Raman tensors by perturbation theory in r²SCAN, with Placzek's formula for a powder's areas at 532 nm and 300 K, off resonance", "program": "The DFT code, with our own scripts for the modes, their symmetries and their areas", "known_error": "In our tests on 40 insulators, half of 110 measured Raman lines were met within 1.4%, and nine in ten within 7%; the line of largest area was the one that is measured strongest in 8 of 10 crystals (whose spectra we took from memory), and no efficiency was set against a measured one."}, "notes": ["Strongest means of largest area. Widths aren't calculated, and a narrow line may stand taller.", "The remaining notes are on the crystal's structure and ground state.", "In our tests on thirteen oxides of pentavalent V, the gap in r²SCAN was from 13% narrower than the measured one to 30% wider, and more often wider."], "caution": "Some of these results are doubtful; see the notes after them.", "values": {"lines_allowed_by_symmetry": 12, "strongest_line_cm-1": 350, "strongest_line_percent_of_area": 24, "strongest_line_efficiency_1e-9_per_cm_per_sr": 490, "total_efficiency_1e-9_per_cm_per_sr": 2000, "lines": [{"frequency_cm-1": 122, "symmetry": "Eg", "area_percent_of_strongest": 28, "kinetic_energy_and_motion": "O 58%, Sc 32%; turns VO₄ groups"}, {"frequency_cm-1": 179, "symmetry": "B1g", "area_percent_of_strongest": 38, "kinetic_energy_and_motion": "Sc 97%; stretches Sc–O"}, {"frequency_cm-1": 269, "symmetry": "B2g", "area_percent_of_strongest": 22, "kinetic_energy_and_motion": "O 100%; bends VO₄ groups"}, {"frequency_cm-1": 306, "symmetry": "Eg", "area_percent_of_strongest": 26, "kinetic_energy_and_motion": "Sc 58%, O 25%, V 17%; stretches Sc–O"}, {"frequency_cm-1": 350, "symmetry": "A1g", "area_percent_of_strongest": 100, "kinetic_energy_and_motion": "O 100%; bends VO₄ groups"}, {"frequency_cm-1": 831, "symmetry": "B1g", "area_percent_of_strongest": 66, "kinetic_energy_and_motion": "O 69%, V 30%; stretches V–O antisymmetrically"}, {"frequency_cm-1": 864, "symmetry": "Eg", "area_percent_of_strongest": 30, "kinetic_energy_and_motion": "O 71%, V 28%; stretches V–O antisymmetrically"}, {"frequency_cm-1": 939, "symmetry": "A1g", "area_percent_of_strongest": 95, "kinetic_energy_and_motion": "O 100%; stretches V–O symmetrically"}], "other_lines_cm-1": [167, 277, 402, 494], "optical_modes_by_where_symmetry_allows_them": {"Raman": "2A1g + 4B1g + B2g + 5Eg", "infrared": "3A2u + 4Eu", "neither Raman nor infrared": "A1u + A2g + B1u + 2B2u"}, "mean_electronic_permittivity": 4.66}, "structure": {"origin_choice": 2, "cell": {"a": 6.78, "c": 6.118}, "sites": [["Sc", "4a", 0, 0.75, 0.125], ["V", "4b", 0, 0.25, 0.375], ["O", "16h", 0, 0.0571, 0.197]], "relaxed_in": "r²SCAN", "starting_structure": "a measured one from the Crystallography Open Database"}, "ground_state": {"method": "r²SCAN", "program": "dft", "energy_above_hull_meV_per_atom": 0, "magnetic_order": "none"}, "notes_on_the_results": {"notes": ["Of the 12 lines, 8 are described in full. What is described has about 96% of the area, and takes in the 8 strongest.", "The line at 939 cm⁻¹ is 95% as strong as the strongest, so a small error could make them change places.", "With a least direct gap of only 3.02 eV in r²SCAN, the Raman strengths are rough, and in our test a gap of 1.2 eV gave ZnO the wrong strongest line. They grow fast as a gap narrows, so any error in the gap shows in them, and a laser of 2.33 eV that is near the real gap, or above it, gives other strengths, by resonance.", "A separate calculation of its harmonic spectrum, by frozen waves, found no imaginary mode at its own wavevectors."]}, "run_times": {"this_property": ["r²SCAN DFPT Γ-point phonons, permittivity and Born charges with their ground state (12 atoms, 4×4×4 k-mesh): 69 s on 16 vCPUs (AMD EPYC).", "r²SCAN DFPT Raman tensors and χ⁽²⁾ with their ground state (12 atoms, 3×3×3 k-mesh, 6×6×6 k-mesh for the field's response in a reduced basis): 4.6 min on 16 vCPUs (AMD EPYC).", "Together these used 92 vCPU-minutes."]}}